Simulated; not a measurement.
{"formula": "GaZrMoO6", "space_group": "P4_2nm", "property": "dielectric response", "method": {"name": "r²SCAN+U (U = 2.7 eV on Mo) finite displacements for the vibrations and the Born charges, by forces and Berry phases, and HSE06 perturbation theory for the electronic permittivity, at 0 K, in its magnetic order", "program": "dft", "known_error": "In our tests of this method on magnetic insulators in which HSE06 gave a value, most of them with a U, the electronic permittivity was typically 5% from the measured one (12 crystals, whose mean errors reached 10%), and the static one typically 7% (15, many measured at room temperature, whose mean errors reached 21%), but no tested crystal had a moment on a 4d or 5d metal."}, "notes": ["Perturbation theory here doesn't take r²SCAN with spin, so the electronic permittivity is HSE06's, on the same structure.", "The indices and the reflectance, at normal incidence, hold well below the gap and above the vibrations, and the polarisability is by Clausius and Mossotti's relation. A single permittivity is a mean over directions, and the single index and the reflectance follow from the mean electronic permittivity. The principal indices are listed lowest first, and the birefringence is their spread.", "Tensors have x along a and y in the plane of a and b, and a Born tensor is that of the atom at its site's listed position, with a row for each direction of the field. An element's sites are numbered in the structure's order.", "The listed frequencies are harmonic, at Γ and transverse, with each degenerate set given once. Stability away from Γ wasn't calculated.", "The static permittivity is for a cell that keeps its shape, so it leaves out any part from a piezoelectric strain.", "The remaining notes are on the crystal's structure and ground state.", "The gap in r²SCAN+U may be too narrow, but a U on Mo or W can also open a gap in a crystal that is really a metal.", "r²SCAN+U can choose the wrong magnetic order, or give one to a crystal that really has none.", "A U can give moments to a compound with one d electron that really has none, as it does the metal SrVO₃, and VO₂, whose ions really pair."], "values": {"static_permittivity": 115, "electronic_permittivity": 5.19, "ionic_permittivity": 110, "refractive_index": 2.28, "principal_refractive_indices": [2.242, 2.242, 2.35], "birefringence": 0.108, "reflectance_below_the_gap": 0.152, "electronic_polarisability_Å3_per_formula_unit": 14.2, "static_permittivity_tensor": [[157, 0, 0], [0, 157, 0], [0, 0, 31.5]], "electronic_permittivity_tensor": [[5.02, 0, 0], [0, 5.02, 0], [0, 0, 5.52]], "born_charges_e": [{"site": "Ga", "mean": 3.92, "tensor": [[3.92, -0.22, 0], [-0.22, 3.92, 0], [0, 0, 3.92]]}, {"site": "Zr", "mean": 6.07, "tensor": [[5.89, -0.58, 0], [-0.58, 5.89, 0], [0, 0, 6.42]]}, {"site": "Mo", "mean": 6.8, "tensor": [[6.62, -1.56, 0], [-1.56, 6.62, 0], [0, 0, 7.15]]}, {"site": "O1", "mean": -2.76, "tensor": [[-2.72, -1.31, -0.74], [-1.31, -2.72, -0.74], [-0.8, -0.8, -2.84]]}, {"site": "O2", "mean": -2.65, "tensor": [[-2.21, -0.83, 0.19], [-0.83, -2.21, 0.19], [0.35, 0.35, -3.51]]}, {"site": "O3", "mean": -2.99, "tensor": [[-3.29, -1.99, 0.21], [-1.99, -3.29, 0.21], [0.26, 0.26, -2.39]]}], "infrared_active_frequencies_cm-1": [49, 116, 152, 229, 248, 272, 275, 275, 289, 318, 334, 404, 415, 454, 460, 475, 554, 554, 589, 591, 691, 787], "permittivity_that_each_adds": [77.8, 5.01, 11.3, 0.33, 2.52, 3.06, 0.99, 3.31, 0.05, 0.2, 2.67, 0.0, 0.03, 0.04, 0.08, 1.9, 0.66, 0.0, 0.19, 0.07, 0.0, 0.01], "other_optical_frequencies_cm-1": [131, 136, 215, 234, 252, 270, 344, 384, 421, 458, 512, 601, 665, 695, 818], "highest_polar_longitudinal_frequency_cm-1": 799}, "structure": {"cell": {"a": 4.663, "c": 9.373}, "sites": [["Ga", "2a", 0, 0, 0], ["Zr", "2a", 0, 0, 0.3385], ["Mo", "2a", 0, 0, 0.6686], ["O", "4c", 0.1868, 0.1868, 0.833], ["O", "4c", 0.2026, 0.2026, 0.5049], ["O", "4c", 0.2088, 0.2088, 0.1598]], "relaxed_in": "r²SCAN+U (U = 2.7 eV on Mo)", "starting_structure": "a calculated one from the Alexandria database"}, "ground_state": {"method": "r²SCAN+U", "program": "dft", "energy_above_hull_meV_per_atom": 61, "magnetic_order": "antiferromagnetic"}, "notes_on_the_results": {"notes": ["Of the 110 that the ions add to the mean permittivity, 77.8 comes from the vibration at 49 cm⁻¹ (kinetic energy 59% Zr, 23% Mo and 16% O) and 11.3 from that at 152 cm⁻¹ (52% O, 28% Mo and 18% Zr). The polar vibrations' mean frequency, weighted by what each adds and taken over inverse squares, is 57 cm⁻¹.", "The lowest optical vibration's kinetic energy is 59% Zr, 23% Mo and 16% O, and the highest one's 99% O.", "For comparison, the crystal was relaxed again and calculated wholly in PBEsol, with a U of 4.38 eV on Mo. Its volume there is 0.4% smaller. Its gap on the k-mesh is then 2.03 eV. That gives a mean electronic permittivity of 6.03 and a static one of 91.7, with the lowest vibration at 55 cm⁻¹. That relaxation, and any run in PBEsol with phonons or Berry phases, count in this record's times, but not in its values."]}, "run_times": {"this_property": ["r²SCAN+U finite-difference Γ-point phonons with their ground state (18 atoms, 64 k-points, spin-polarised): 7.1 min on 16 vCPUs (Intel Xeon).", "r²SCAN+U single point with Berry-phase polarisation, 22 runs (18 atoms, 147 k-points, spin-polarised): 14 to 45 s each on 16 vCPUs (Intel Xeon), summing to 10 min.", "HSE06 single point (18 atoms, 32 k-points, spin-polarised): 2.3 min on 16 vCPUs (Intel Xeon).", "HSE06 DFPT permittivity and Born charges with their ground state (18 atoms, 32 k-points, further k-points of its own for the field's response, spin-polarised): 7.5 min on 32 vCPUs (Intel Xeon).", "PBEsol+U single point, 5 runs (18 atoms, spin-polarised): from 7 s (32 k-points, light settings) to 35 s (192 k-points) on 4 vCPUs, summing to 70 s.", "PBEsol+U search for the lowest filling of the orbitals, 2 runs (18 atoms, 16 k-points, spin-polarised, light settings): 5 to 31 s each on 4 vCPUs (AMD EPYC).", "PBEsol+U relaxation (18 atoms, 75 k-points, spin-polarised, 6 steps): 10 s on 16 vCPUs (AMD EPYC).", "PBEsol+U single point with band energies, 3 runs (18 atoms, 192 k-points, spin-polarised): from 18 s (bands at 20 k-points) to 30 s (bands at 87 k-points) on 16 vCPUs, summing to 73 s.", "PBEsol+U DFPT Γ-point phonons, permittivity and Born charges with their ground state (18 atoms, 64 k-points, further k-points of its own for the field's response, spin-polarised): 1.9 min on 16 vCPUs (Intel Xeon).", "PBEsol+U DFPT Γ-point phonons with their ground state (18 atoms, 294 k-points, spin-polarised): 4.5 min on 16 vCPUs (Intel Xeon).", "Together these used 11 vCPU-hours."]}}